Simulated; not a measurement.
{"reaction": "Mg(acac)2 → Mg(acac) + acac", "what": "Loss of acac from bis(acetylacetonato)magnesium as a radical, in the gas", "ligands": {"acac": "acetylacetonato"}, "about": "Each species is calculated as one uncharged molecule in vacuum, in its lowest form found, whatever its form in a real solid, liquid or vapour. Molecules are chosen to fill series, and some have never been made.", "series": ["Loss of acac from M(acac)2 as a radical, in the gas", "Loss of X from MgX2 as a radical, in the gas"], "method": {"program": "The DFT code, in Gaussian basis sets, with all electrons and scalar relativity (X2C).", "structures": "Shapes, conformers and spins were searched with the learned potential OrbMol-v2. The lowest few of each spin were then relaxed in PBE0-D3(BJ), which also gave the harmonic vibrations. That used x2c-TZVPPall on C and H, and the energies' basis on other atoms.", "energies": "Single points on those structures, each with a search for lower electronic states, in x2c-TZVPPall (quadruple zeta from K on) with added diffuse functions, and with no counterpoise correction. Open shells are unrestricted, and so is a singlet where that lowers it. Each species has the spin that is lowest in ωB97M-V, which is the main method. ωB97M(2) is a double hybrid.", "CCSD(T)": "On restricted Hartree–Fock orbitals, in x2c-TZVPPall, plus MP2's change on going to x2c-QZVPPall with added diffuse functions. Hf to Hg instead have cc-pwCVTZ-PP and cc-pwCVQZ-PP, with core potentials. The valence is correlated, with any shells just under it, and the rest is frozen. It isn't extrapolated to a complete basis.", "thermal_terms": "An ideal gas at 1 bar, of rigid rotors with PBE0-D3(BJ)'s unscaled harmonic vibrations. The entropy of modes under about 100 cm⁻¹ is damped by Grimme's formula. Only one conformer counts, so entropies and free energies of floppy molecules are rough. All the methods share these terms, and the spin–orbit shift.", "charges_and_bond_orders": "Intrinsic charges and spin populations come from the DFT code's own form of intrinsic atomic orbitals, and bond orders are Wiberg–Mayer indices in similar orbitals.", "spin_orbit_coupling": "Only degenerate radicals' first-order lowering is counted, from their PBE0 orbitals, or for a free atom from the DFT code's built-in PBE atom."}, "check_against_measurements": "This reaction counts as unchecked, as the check had too few cases like it. On 36 measured main-group bond enthalpies (nearly all to H, halogens or alkyls, and none of them to Ga or In), ωB97M-V is off by a mean of 10 kJ/mol (3.1%), and passes the marks that were set beforehand.", "check_of_the_search": "Of 139 random reactions that were searched again, with 2.5 times the effort and other random starts, 0 of 263 species and 2 of 32 saddles came out over 4 kJ/mol lower. The largest fall in a barrier was 41 kJ/mol (13%). The reaction enthalpies moved by a mean of 0.1 kJ/mol (0.04%). That leaves out 1 whose repeat hadn't ended.", "products_less_reactants": {"enthalpy_at_298_K_kJ_per_mol": {"ωB97M-V": 531.4, "PBE0-D3(BJ)": 509.1, "r²SCAN-D4": 513.2, "ωB97M(2)": 515.2, "CCSD(T)": 526.4}, "agreement": "The 5 values agree on its sign. They span 22 kJ/mol, or 4% of ωB97M-V's.", "its_parts_kJ_per_mol": {"ωB97M-V electronic energy": 542.7, "spin–orbit shift": 0.0, "PBE0-D3(BJ) zero-point energy": -12.4, "heating to 298 K": 1.1}, "PBE0-D3(BJ)_entropy_at_298_K_J_per_mol_K": 214, "ωB97M-V_Gibbs_energy_at_1_bar_kJ_per_mol": {"298 K": 468, "500 K": 422, "700 K": 377}, "D3(BJ)_dispersion's_part_of_PBE0's_value_kJ_per_mol": 10.1}, "the_broken_bond_in_PBE0-D3(BJ)": {"ligand": "acac", "binds": "by 2 of its 2 possible donor atoms", "distances_Å": {"Mg–O": [1.942, 1.942]}, "sum_of_those_bonds'_orders": 0.32, "ligand's_intrinsic_charge_e": -0.83, "ligand's_Bader_charge_e": -0.88, "electronic_energy_to_part_the_unrelaxed_fragments_kJ_per_mol": 575, "their_relaxation_afterwards_kJ_per_mol": {"the rest": 0, "the ligand": -55}}, "ceilings_on_the_rate": {"method": "A rough ceiling, as no path was searched: the equilibrium constant, times the rate at which the two products would rejoin if every collision of hard spheres 5 Å across did so, and at most kT/h. A barrier to rejoining, a change of spin or the need to line up makes the real rate lower, perhaps by powers of ten. It's the forward rate alone, in the high-pressure limit, so a small molecule at a reactor's pressure can be far slower, and a surface far faster. The rates aren't checked against measurements, and an error of 10 kJ/mol changes one 8-fold at 300 °C. The methods share their entropies, whose error can be tenfold too, and isn't in the spread.", "200 °C": {"log10_of_the_rate_per_s": {"ωB97M-V": -37.6, "PBE0-D3(BJ)": -35.1, "r²SCAN-D4": -35.6, "ωB97M(2)": -35.8, "CCSD(T)": -37.0}, "spread_across_methods_in_powers_of_ten": 2.5, "in_ωB97M-V": {"set_by": "the products' parting", "ΔH_kJ_per_mol": 530, "log10_of_the_prefactor_of_exp(−ΔH/RT)_per_s": 20.9}}, "300 °C": {"log10_of_the_rate_per_s": {"ωB97M-V": -27.3, "PBE0-D3(BJ)": -25.3, "r²SCAN-D4": -25.7, "ωB97M(2)": -25.8, "CCSD(T)": -26.9}, "spread_across_methods_in_powers_of_ten": 2.0, "in_ωB97M-V": {"set_by": "the products' parting", "ΔH_kJ_per_mol": 529, "log10_of_the_prefactor_of_exp(−ΔH/RT)_per_s": 20.9}}, "400 °C": {"log10_of_the_rate_per_s": {"ωB97M-V": -20.1, "PBE0-D3(BJ)": -18.4, "r²SCAN-D4": -18.7, "ωB97M(2)": -18.8, "CCSD(T)": -19.7}, "spread_across_methods_in_powers_of_ten": 1.7, "in_ωB97M-V": {"set_by": "the products' parting", "ΔH_kJ_per_mol": 528, "log10_of_the_prefactor_of_exp(−ΔH/RT)_per_s": 20.9}}}, "species": [{"species": "Mg(acac)2", "name": "bis(acetylacetonato)magnesium", "formula": "C10H14MgO4", "spin": "singlet", "starts_relaxed": {"by the learned potential": 32, "by DFT, until clearly higher": 1}, "in_PBE0-D3(BJ)": {"bonds_to_the_centre": [{"ligand": "acac", "count": 2, "binds": "by 2 of its 2 possible donor atoms", "distances_Å": {"Mg–O": [1.942, 1.942]}, "sum_of_those_bonds'_orders": 0.32, "ligand's_intrinsic_charge_e": -0.83}], "angles_degrees": {"O–Mg–O": [93, 118]}, "centre's_charge_e": {"intrinsic": 1.66, "Bader": 1.77}, "dipole_moment_D": 0.0, "highest_filled_level_eV": -6.64, "orbital_gap_eV": 5.39, "zero_point_energy_kJ_per_mol": 594.4, "entropy_at_298_K_J_per_mol_K": 547, "strongest_harmonic_infrared_bands_[cm⁻¹,km/mol]": [[547, 156], [1452, 447], [1520, 630], [1573, 917], [1651, 1184]], "atoms_Å": "Mg 0.000 0.000 0.000; C -1.917 2.433 2.884; C -1.479 1.197 2.156; O -0.734 1.383 1.150; C -1.909 -0.053 2.619; C -1.576 -1.283 2.035; C -2.111 -2.546 2.641; O -0.843 -1.427 1.013; H -2.450 3.083 2.188; H -1.032 2.980 3.217; H -2.553 2.216 3.739; H -2.544 -0.071 3.492; H -1.272 -3.189 2.917; H -2.732 -2.364 3.515; H -2.689 -3.083 1.887; C 4.027 -0.095 -1.298; C 2.530 -0.033 -1.365; O 1.925 -0.063 -0.254; C 1.909 0.052 -2.618; C 0.524 0.116 -2.825; C 0.000 0.206 -4.227; O -0.348 0.107 -1.908; H 4.389 0.743 -0.698; H 4.321 -1.009 -0.778; H 4.495 -0.068 -2.280; H 2.545 0.069 -3.491; H -0.595 1.116 -4.325; H 0.792 0.207 -4.973; H -0.672 -0.635 -4.408"}}, {"species": "Mg(acac)", "name": "(acetylacetonato)magnesium", "formula": "C5H7MgO2", "spin": "doublet", "⟨S²⟩_in_ωB97M-V": 0.75, "starts_relaxed": {"by the learned potential": 24, "by DFT, until clearly higher": 1}, "in_PBE0-D3(BJ)": {"bonds_to_the_centre": [{"ligand": "acac", "count": 1, "binds": "by 2 of its 2 possible donor atoms", "distances_Å": {"Mg–O": [1.957, 1.957]}, "sum_of_those_bonds'_orders": 0.27, "ligand's_intrinsic_charge_e": -0.91}], "angles_degrees": {"O–Mg–O": [91]}, "centre's_charge_e": {"intrinsic": 0.91, "Bader": 0.94}, "centre's_intrinsic_spin_population": 0.9, "dipole_moment_D": 2.94, "highest_filled_level_eV": -4.38, "orbital_gap_eV": 2.97, "zero_point_energy_kJ_per_mol": 296.4, "entropy_at_298_K_J_per_mol_K": 388, "strongest_harmonic_infrared_bands_[cm⁻¹,km/mol]": [[1444, 230], [1474, 73], [1501, 116], [1575, 462], [1650, 550]], "atoms_Å": "Mg 0.000 0.000 0.000; C 0.027 3.960 1.554; C -0.161 2.843 0.573; O 0.124 1.681 0.994; C -0.628 3.135 -0.714; C -0.845 2.184 -1.718; C -1.348 2.635 -3.055; O -0.648 0.938 -1.591; H 1.066 3.968 1.888; H -0.588 3.765 2.435; H -0.230 4.932 1.139; H -0.834 4.169 -0.949; H -2.288 2.123 -3.272; H -0.635 2.329 -3.824; H -1.499 3.711 -3.108"}}, {"species": "acac", "name": "the neutral radical of the acetylacetonato ligand", "formula": "C5H7O2", "smiles": "CC(=O)C=C(C)[O]", "spin": "doublet", "⟨S²⟩_in_ωB97M-V": 0.77}], "run_times": ["search over shapes, conformers and spins, with the learned potential OrbMol-v2, 3 runs (14 to 29 atoms): 49 to 159 s each on 4 vCPUs (AMD EPYC).", "PBE0-D3(BJ) relaxations and vibrations, in the DFT code (29 atoms): 224 s on 16 vCPUs (AMD EPYC).", "single points in four functionals, with PBE0's charges and bond orders, in the DFT code (29 atoms): 150 s on 16 vCPUs (AMD EPYC).", "PBE0-D3(BJ) relaxations and vibrations, in the DFT code (15 atoms): 149 s on 8 vCPUs (AMD EPYC).", "single points in four functionals, with PBE0's charges and bond orders, in the DFT code (15 atoms): 103 s on 8 vCPUs (AMD EPYC).", "PBE0-D3(BJ) relaxations and vibrations, in the DFT code (14 atoms): 62 s on 4 vCPUs (AMD EPYC).", "single points in four functionals, with PBE0's charges and bond orders, in the DFT code (14 atoms): 60 s on 4 vCPUs (AMD EPYC).", "CCSD(T) in a triple-zeta basis, and MP2 in a quadruple-zeta one, in the DFT code (29 atoms): 49 s on one H200.", "CCSD(T) in a triple-zeta basis, and MP2 in a quadruple-zeta one, in the DFT code, 2 runs (14 to 15 atoms): 330 to 1,311 s each on 16 vCPUs (AMD EPYC).", "PBE0-D3(BJ) single points of the two unrelaxed fragments, in the DFT code (15 atoms): 11 s on 8 vCPUs (AMD EPYC)."]}